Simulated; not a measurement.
{"material": "amorphous Be₀.₈La₀.₂O₀.₆₇N₀.₂₉ on 4H-SiC", "family": "amorphous insulators on GaN and silicon carbide", "design": {"channel": "4H-SiC", "host": "Be", "guest": "La", "share": 0.2, "nitrogen": 0.3}, "what": "one periodic stack of amorphous Be₀.₈La₀.₂O₀.₆₇N₀.₂₉ and 4H-SiC(0001), with two interfaces", "formula": "Be52La13C120H24N21O52Si120", "method": "Quenched from the melt with the learned potential PET-MAD, and partly relaxed in r²SCAN with the channel's inner planes held. The barriers use this stack's line-up, HSE06 edges for the channel, and dielectric-dependent PBE0 edges for the vibrating glass. The channel is two mirrored halves, whose backs are capped with hydrogen and face each other across a gap.", "check_against_measurements": {"summary": "Barriers for holes were compared with 18 photoemission values from three groups, mostly of simple oxides on GaN. A change of insulator within one group's values was 0.63 eV off, against 1.03 eV for predicting no change, but among the metal oxides alone it was hardly better than predicting no change. Barriers for electrons failed the same check (1.6 eV off, no better than no change), and oxynitrides, the interface's own dipole and the other properties are unchecked.", "properties": {"barrier for holes": {"bar": "missed, with an error in a change of 0.63 eV, where 0.5 was allowed and predicting no change gives 1.03", "least_change_taken_as_resolved": "0.65 eV"}}, "failed": {"barrier for electrons": "an error in a change of 1.63 eV, against a bar of 0.50 and 1.60 for predicting no change"}}, "known_limit": "Against 12 measured cases on GaN and SiC, ten of this method's conduction edges were within about 0.8 eV, as often high as low. MgO's was about 3 eV too low, and that of an oxide of Al and Ti 1.5 eV too high. So a change in the barrier for electrons between insulators was no better than predicting none.", "caveats": ["By our own rule, a cell is partly crystallised if its cations' strongest Bragg peak is over half a perfect crystal's. Glassy ones have 0.15 to 0.4 of it, and some lie between.", "The hybrid's gaps of these glasses can miss those of real films by about 2 eV either way. Silica's is 9.9 eV against a measured 8.9 (Afanas'ev and Stesmans, 2000), and MgO's barriers on GaN are 2.3 eV for holes and 0.1 for electrons, against a measured 1.2 and 2.8 (Supardan and colleagues, 2019)."], "quench_ps": 14.4, "partly_crystallised": false, "strongest_bragg_peak_of_the_cations": 0.124, "barriers_ev": {"electrons": 1.373, "holes": 0.629}, "r2scan_gap_at_one_k_point_ev": 2.393, "largest_force_left_ev_angstrom": 0.094, "structure_from_learned_potential": {"lattice_angstrom": [[9.228, 5.328, 0.0], [-9.228, 5.328, 0.0], [0.0, 0.0, 44.209]], "sites_fractional": [["Si", 0.999, 0.5045, 0.6186], ["Si", 0.1585, 0.8363, 0.6208], ["Si", 0.9979, 0.0039, 0.6174], ["Si", 0.1675, 0.3432, 0.62], ["Si", 0.3325, 0.6709, 0.6195], ["Si", 0.3263, 0.1661, 0.6218], ["Si", 0.5018, 0.5047, 0.6196], ["Si", 0.6693, 0.8386, 0.6192], ["Si", 0.4938, 0.9989, 0.6189], ["Si", 0.6701, 0.3365, 0.621], ["Si", 0.831, 0.6731, 0.6218], ["Si", 0.8376, 0.1729, 0.6207], ["C", 0.1658, 0.6719, 0.6062], ["C", 0.3279, 0.0011, 0.6061], ["C", 0.1659, 0.173, 0.6058], ["C", 0.3358, 0.5055, 0.6055], ["C", 0.5002, 0.8351, 0.6057], ["C", 0.499, 0.3333, 0.608], ["C", 0.6661, 0.6699, 0.6057], ["C", 0.8323, 0.0053, 0.605], ["C", 0.6659, 0.1676, 0.607], ["C", 0.832, 0.5052, 0.6064], ["C", 0.9958, 0.8348, 0.6048], ["C", 0.9997, 0.3384, 0.6049], ["Si", 0.1665, 0.6678, 0.563], ["Si", 0.3317, 0.0001, 0.5632], ["Si", 0.1669, 0.168, 0.5631], ["Si", 0.3338, 0.5009, 0.5628], ["Si", 0.5001, 0.8332, 0.5628], ["Si", 0.4996, 0.3327, 0.5638], ["Si", 0.6668, 0.6672, 0.563], ["Si", 0.8331, 0.0011, 0.5625], ["Si", 0.6668, 0.167, 0.5634], ["Si", 0.8329, 0.5012, 0.5633], ["Si", 0.9991, 0.8329, 0.5627], ["Si", 0.9998, 0.3338, 0.5627], ["C", 0.1667, 0.5, 0.5488], ["C", 0.3333, 0.8333, 0.5488], ["C", 0.1667, 1.0, 0.5488], ["C", 0.3333, 0.3333, 0.5488], ["C", 0.5, 0.6667, 0.5488], ["C", 0.5, 0.1667, 0.5488], ["C", 0.6667, 0.5, 0.5488], ["C", 0.8333, 0.8333, 0.5488], ["C", 0.6667, 1.0, 0.5488], ["C", 0.8333, 0.3333, 0.5488], ["C", 0.0, 0.6667, 0.5488], ["C", 0.0, 0.1667, 0.5488], ["Si", 0.1667, 0.5, 0.506], ["Si", 0.3333, 0.8333, 0.506], ["Si", 0.1667, 1.0, 0.506], ["Si", 0.3333, 0.3333, 0.506], ["Si", 0.5, 0.6667, 0.506], ["Si", 0.5, 0.1667, 0.506], ["Si", 0.6667, 0.5, 0.506], ["Si", 0.8333, 0.8333, 0.506], ["Si", 0.6667, 1.0, 0.506], ["Si", 0.8333, 0.3333, 0.506], ["Si", 0.0, 0.6667, 0.506], ["Si", 0.0, 0.1667, 0.506], ["C", 0.1667, 0.6667, 0.4917], ["C", 0.3333, 0.0, 0.4917], ["C", 0.1667, 0.1667, 0.4917], ["C", 0.3333, 0.5, 0.4917], ["C", 0.5, 0.8333, 0.4917], ["C", 0.5, 0.3333, 0.4917], ["C", 0.6667, 0.6667, 0.4917], ["C", 0.8333, 0.0, 0.4917], ["C", 0.6667, 0.1667, 0.4917], ["C", 0.8333, 0.5, 0.4917], ["C", 0.0, 0.8333, 0.4917], ["C", 0.0, 0.3333, 0.4917], ["Si", 0.1667, 0.6667, 0.449], ["Si", 0.3333, 0.0, 0.449], ["Si", 0.1667, 0.1667, 0.449], ["Si", 0.3333, 0.5, 0.449], ["Si", 0.5, 0.8333, 0.449], ["Si", 0.5, 0.3333, 0.449], ["Si", 0.6667, 0.6667, 0.449], ["Si", 0.8333, 0.0, 0.449], ["Si", 0.6667, 0.1667, 0.449], ["Si", 0.8333, 0.5, 0.449], ["Si", 0.0, 0.8333, 0.449], ["Si", 0.0, 0.3333, 0.449], ["C", 1.0, 0.5, 0.4349], ["C", 0.1667, 0.8333, 0.4349], ["C", 0.0, 0.0, 0.4349], ["C", 0.1667, 0.3333, 0.4349], ["C", 0.3333, 0.6667, 0.4349], ["C", 0.3333, 0.1667, 0.4349], ["C", 0.5, 0.5, 0.4349], ["C", 0.6667, 0.8333, 0.4349], ["C", 0.5, 1.0, 0.4349], ["C", 0.6667, 0.3333, 0.4349], ["C", 0.8333, 0.6667, 0.4349], ["C", 0.8333, 0.1667, 0.4349], ["Si", 1.0, 0.5, 0.3921], ["Si", 0.1667, 0.8333, 0.3921], ["Si", 0.0, 0.0, 0.3921], ["Si", 0.1667, 0.3333, 0.3921], ["Si", 0.3333, 0.6667, 0.3921], ["Si", 0.3333, 0.1667, 0.3921], ["Si", 0.5, 0.5, 0.3921], ["Si", 0.6667, 0.8333, 0.3921], ["Si", 0.5, 1.0, 0.3921], ["Si", 0.6667, 0.3333, 0.3921], ["Si", 0.8333, 0.6667, 0.3921], ["Si", 0.8333, 0.1667, 0.3921], ["C", 0.1667, 0.6667, 0.3778], ["C", 0.3333, 0.0, 0.3778], ["C", 0.1667, 0.1667, 0.3778], ["C", 0.3333, 0.5, 0.3778], ["C", 0.5, 0.8333, 0.3778], ["C", 0.5, 0.3333, 0.3778], ["C", 0.6667, 0.6667, 0.3778], ["C", 0.8333, 0.0, 0.3778], ["C", 0.6667, 0.1667, 0.3778], ["C", 0.8333, 0.5, 0.3778], ["C", 0.0, 0.8333, 0.3778], ["C", 0.0, 0.3333, 0.3778], ["H", 0.1667, 0.6667, 0.3536], ["H", 0.3333, 0.0, 0.3536], ["H", 0.1667, 0.1667, 0.3536], ["H", 0.3333, 0.5, 0.3536], ["H", 0.5, 0.8333, 0.3536], ["H", 0.5, 0.3333, 0.3536], ["H", 0.6667, 0.6667, 0.3536], ["H", 0.8333, 0.0, 0.3536], ["H", 0.6667, 0.1667, 0.3536], ["H", 0.8333, 0.5, 0.3536], ["H", 0.0, 0.8333, 0.3536], ["H", 0.0, 0.3333, 0.3536], ["Si", 0.0017, 0.5037, 0.0003], ["Si", 0.1653, 0.8331, 0.9967], ["Si", 0.0052, 0.0088, 0.9987], ["Si", 0.1779, 0.3371, 0.9996], ["Si", 0.3352, 0.6681, 0.0015], ["Si", 0.3348, 0.1629, 0.0008], ["Si", 0.502, 0.5012, 0.9997], ["Si", 0.6685, 0.8317, 0.0009], ["Si", 0.5032, 0.9985, 0.0019], ["Si", 0.6723, 0.3355, 0.0018], ["Si", 0.8315, 0.6662, 0.0008], ["Si", 0.8355, 0.1679, 0.0006], ["C", 0.1669, 0.6694, 0.0141], ["C", 0.3343, 0.9975, 0.0139], ["C", 0.1708, 0.1684, 0.0145], ["C", 0.3363, 0.5011, 0.0153], ["C", 0.5042, 0.8345, 0.0156], ["C", 0.5017, 0.3324, 0.0134], ["C", 0.6678, 0.6666, 0.0152], ["C", 0.8364, 0.0017, 0.0135], ["C", 0.6695, 0.1678, 0.015], ["C", 0.8354, 0.5025, 0.0153], ["C", 1.0, 0.8369, 0.0123], ["C", 0.0055, 0.3352, 0.0126], ["Si", 0.1665, 0.6676, 0.0567], ["Si", 0.333, 0.999, 0.0568], ["Si", 0.1672, 0.1669, 0.0571], ["Si", 0.3337, 0.5, 0.0573], ["Si", 0.5007, 0.8333, 0.0576], ["Si", 0.5, 0.3332, 0.0569], ["Si", 0.6666, 0.6666, 0.0574], ["Si", 0.834, 0.0001, 0.0569], ["Si", 0.6671, 0.1667, 0.0575], ["Si", 0.8338, 0.5008, 0.0575], ["Si", 0.0003, 0.8342, 0.0562], ["Si", 0.0016, 0.3341, 0.0565], ["C", 0.1667, 0.5, 0.0711], ["C", 0.3333, 0.8333, 0.0711], ["C", 0.1667, 1.0, 0.0711], ["C", 0.3333, 0.3333, 0.0711], ["C", 0.5, 0.6667, 0.0711], ["C", 0.5, 0.1667, 0.0711], ["C", 0.6667, 0.5, 0.0711], ["C", 0.8333, 0.8333, 0.0711], ["C", 0.6667, 1.0, 0.0711], ["C", 0.8333, 0.3333, 0.0711], ["C", 0.0, 0.6667, 0.0711], ["C", 0.0, 0.1667, 0.0711], ["Si", 0.1667, 0.5, 0.1139], ["Si", 0.3333, 0.8333, 0.1139], ["Si", 0.1667, 1.0, 0.1139], ["Si", 0.3333, 0.3333, 0.1139], ["Si", 0.5, 0.6667, 0.1139], ["Si", 0.5, 0.1667, 0.1139], ["Si", 0.6667, 0.5, 0.1139], ["Si", 0.8333, 0.8333, 0.1139], ["Si", 0.6667, 1.0, 0.1139], ["Si", 0.8333, 0.3333, 0.1139], ["Si", 0.0, 0.6667, 0.1139], ["Si", 0.0, 0.1667, 0.1139], ["C", 0.1667, 0.6667, 0.1282], ["C", 0.3333, 0.0, 0.1282], ["C", 0.1667, 0.1667, 0.1282], ["C", 0.3333, 0.5, 0.1282], ["C", 0.5, 0.8333, 0.1282], ["C", 0.5, 0.3333, 0.1282], ["C", 0.6667, 0.6667, 0.1282], ["C", 0.8333, 0.0, 0.1282], ["C", 0.6667, 0.1667, 0.1282], ["C", 0.8333, 0.5, 0.1282], ["C", 0.0, 0.8333, 0.1282], ["C", 0.0, 0.3333, 0.1282], ["Si", 0.1667, 0.6667, 0.1709], ["Si", 0.3333, 0.0, 0.1709], ["Si", 0.1667, 0.1667, 0.1709], ["Si", 0.3333, 0.5, 0.1709], ["Si", 0.5, 0.8333, 0.1709], ["Si", 0.5, 0.3333, 0.1709], ["Si", 0.6667, 0.6667, 0.1709], ["Si", 0.8333, 0.0, 0.1709], ["Si", 0.6667, 0.1667, 0.1709], ["Si", 0.8333, 0.5, 0.1709], ["Si", 0.0, 0.8333, 0.1709], ["Si", 0.0, 0.3333, 0.1709], ["C", 1.0, 0.5, 0.185], ["C", 0.1667, 0.8333, 0.185], ["C", 0.0, 0.0, 0.185], ["C", 0.1667, 0.3333, 0.185], ["C", 0.3333, 0.6667, 0.185], ["C", 0.3333, 0.1667, 0.185], ["C", 0.5, 0.5, 0.185], ["C", 0.6667, 0.8333, 0.185], ["C", 0.5, 1.0, 0.185], ["C", 0.6667, 0.3333, 0.185], ["C", 0.8333, 0.6667, 0.185], ["C", 0.8333, 0.1667, 0.185], ["Si", 1.0, 0.5, 0.2278], ["Si", 0.1667, 0.8333, 0.2278], ["Si", 0.0, 0.0, 0.2278], ["Si", 0.1667, 0.3333, 0.2278], ["Si", 0.3333, 0.6667, 0.2278], ["Si", 0.3333, 0.1667, 0.2278], ["Si", 0.5, 0.5, 0.2278], ["Si", 0.6667, 0.8333, 0.2278], ["Si", 0.5, 1.0, 0.2278], ["Si", 0.6667, 0.3333, 0.2278], ["Si", 0.8333, 0.6667, 0.2278], ["Si", 0.8333, 0.1667, 0.2278], ["C", 0.1667, 0.6667, 0.2421], ["C", 0.3333, 0.0, 0.2421], ["C", 0.1667, 0.1667, 0.2421], ["C", 0.3333, 0.5, 0.2421], ["C", 0.5, 0.8333, 0.2421], ["C", 0.5, 0.3333, 0.2421], ["C", 0.6667, 0.6667, 0.2421], ["C", 0.8333, 0.0, 0.2421], ["C", 0.6667, 0.1667, 0.2421], ["C", 0.8333, 0.5, 0.2421], ["C", 0.0, 0.8333, 0.2421], ["C", 0.0, 0.3333, 0.2421], ["H", 0.1667, 0.6667, 0.2663], ["H", 0.3333, 0.0, 0.2663], ["H", 0.1667, 0.1667, 0.2663], ["H", 0.3333, 0.5, 0.2663], ["H", 0.5, 0.8333, 0.2663], ["H", 0.5, 0.3333, 0.2663], ["H", 0.6667, 0.6667, 0.2663], ["H", 0.8333, 0.0, 0.2663], ["H", 0.6667, 0.1667, 0.2663], ["H", 0.8333, 0.5, 0.2663], ["H", 0.0, 0.8333, 0.2663], ["H", 0.0, 0.3333, 0.2663], ["Be", 0.5134, 0.4532, 0.8467], ["Be", 0.3841, 0.0078, 0.7473], ["O", 0.6796, 0.0217, 0.8685], ["Be", 0.0156, 0.2374, 0.6737], ["Be", 0.4894, 0.5483, 0.7306], ["O", 0.0228, 0.05, 0.9609], ["O", 0.49, 0.8893, 0.8153], ["O", 0.2167, 0.9272, 0.7483], ["La", 0.2721, 0.2031, 0.7288], ["Be", 0.3462, 0.8244, 0.8333], ["N", 0.3472, 0.6718, 0.9637], ["La", 0.9902, 0.6267, 0.8535], ["O", 0.693, 0.3335, 0.9643], ["N", 0.4099, 0.419, 0.819], ["O", 0.8132, 0.8519, 0.8706], ["Be", 0.8709, 0.9523, 0.776], ["Be", 0.6753, 0.8615, 0.9261], ["O", 0.4757, 0.9758, 0.6555], ["Be", 0.6515, 0.6555, 0.9503], ["Be", 0.2712, 0.9279, 0.8837], ["Be", 0.8502, 0.4085, 0.6736], ["La", 0.8562, 0.2775, 0.8879], ["O", 0.5034, 0.5083, 0.6576], ["O", 0.428, 0.1786, 0.8038], ["La", 0.5184, 0.3329, 0.9248], ["O", 0.8095, 0.6459, 0.9629], ["O", 0.6933, 0.8474, 0.6563], ["N", 0.4972, 0.3263, 0.8712], ["La", 0.6133, 0.334, 0.7711], ["Be", 0.82, 0.0024, 0.8772], ["Be", 0.9703, 0.0382, 0.7193], ["La", 0.5363, 0.1289, 0.8441], ["O", 0.089, 0.4997, 0.8737], ["Be", 0.1114, 0.1743, 0.7827], ["Be", 0.6774, 0.4356, 0.8593], ["La", 0.5625, 0.7057, 0.8089], ["N", 0.9788, 0.1469, 0.8644], ["Be", 0.2847, 0.9894, 0.9452], ["Be", 0.1215, 0.8744, 0.7193], ["O", 0.7672, 0.7901, 0.7651], ["Be", 0.6863, 0.179, 0.9517], ["O", 0.3245, 0.6769, 0.6573], ["O", 0.8636, 0.5324, 0.914], ["O", 0.8278, 0.9952, 0.9175], ["Be", 0.8477, 0.5096, 0.9482], ["O", 0.9933, 0.995, 0.6546], ["La", 0.1717, 0.3859, 0.8349], ["N", 0.5367, 0.8779, 0.7026], ["Be", 0.3174, 0.1924, 0.8791], ["N", 0.1515, 0.5378, 0.7081], ["O", 0.6376, 0.6276, 0.712], ["Be", 0.4739, 0.8154, 0.7352], ["N", 0.5075, 0.5108, 0.9613], ["O", 0.2541, 0.0426, 0.8614], ["O", 0.6382, 0.1679, 0.9188], ["O", 0.2123, 0.3352, 0.9626], ["Be", 0.8099, 0.1364, 0.8057], ["O", 0.0019, 0.5059, 0.6565], ["O", 0.6686, 0.8167, 0.9636], ["Be", 0.6691, 0.8707, 0.6906], ["O", 0.4677, 0.9279, 0.7573], ["Be", 0.507, 0.0058, 0.9189], ["N", 0.389, 0.6408, 0.7438], ["Be", 0.0757, 0.1841, 0.8939], ["Be", 0.4583, 0.6734, 0.9013], ["Be", 0.8487, 0.8601, 0.6694], ["O", 0.3628, 0.0133, 0.9145], ["O", 0.0127, 0.1926, 0.7061], ["O", 0.6968, 0.3411, 0.6581], ["Be", 0.2097, 0.356, 0.9227], ["O", 0.5176, 0.7115, 0.8679], ["Be", 0.0043, 0.5557, 0.7109], ["N", 0.13, 0.5888, 0.7675], ["O", 0.8488, 0.4901, 0.7926], ["N", 0.4775, 0.1688, 0.7326], ["O", 0.1927, 0.7596, 0.8192], ["O", 0.2971, 0.145, 0.6585], ["La", 0.0026, 0.7238, 0.7721], ["O", 0.8608, 0.1882, 0.6577], ["Be", 0.8368, 0.7703, 0.8453], ["O", 0.6631, 0.6978, 0.9154], ["O", 0.9362, 0.2967, 0.8085], ["Be", 0.9812, 0.7276, 0.6786], ["Be", 0.3268, 0.2327, 0.8159], ["Be", 0.4724, 0.8268, 0.9511], ["Be", 0.7508, 0.7641, 0.7298], ["Be", 0.2158, 0.666, 0.7968], ["O", 0.1082, 0.9971, 0.7034], ["N", 0.8247, 0.6878, 0.6614], ["O", 0.8191, 0.8954, 0.7054], ["O", 0.1308, 0.8415, 0.658], ["La", 0.6117, 0.1375, 0.696], ["N", 0.2329, 0.2151, 0.9094], ["Be", 0.2949, 0.5333, 0.7158], ["Be", 0.1318, 0.9947, 0.8355], ["O", 0.6738, 0.138, 0.7934], ["N", 0.1607, 0.8413, 0.9583], ["N", 0.208, 0.3528, 0.7727], ["N", 0.5125, 0.8461, 0.9158], ["O", 0.9876, 0.8387, 0.8304], ["Be", 0.3783, 0.5444, 0.9506], ["Be", 0.1934, 0.1762, 0.9476], ["La", 0.1627, 0.641, 0.9244], ["O", 0.8368, 0.0043, 0.8083], ["O", 0.3576, 0.4374, 0.7063], ["O", 0.9834, 0.5093, 0.9637], ["Be", 0.8456, 0.3752, 0.8148], ["Be", 0.6568, 0.6001, 0.6779], ["Be", 0.2205, 0.6393, 0.7375], ["O", 0.112, 0.7963, 0.8925], ["O", 0.3776, 0.8774, 0.8665], ["Be", 0.3739, 0.4121, 0.7833], ["O", 0.8552, 0.3959, 0.7084], ["N", 0.0036, 0.0689, 0.7569], ["O", 0.3145, 0.6072, 0.8066], ["Be", 0.9777, 0.0802, 0.8311], ["O", 0.3295, 0.524, 0.9156], ["O", 0.5188, 0.9956, 0.9645], ["Be", 0.2675, 0.5374, 0.7717], ["Be", 0.6645, 0.7025, 0.8771], ["Be", 0.9215, 0.1218, 0.9404], ["O", 0.0337, 0.2658, 0.9204], ["Be", 0.5423, 0.9849, 0.7871], ["Be", 0.3413, 0.4255, 0.6719], ["Be", 0.1444, 0.0063, 0.6688], ["O", 0.4923, 0.4571, 0.7591], ["La", 0.9924, 0.3215, 0.7481], ["La", 0.9464, 0.8263, 0.9207], ["N", 0.0038, 0.7064, 0.7145], ["Be", 0.5315, 0.8752, 0.877], ["Be", 0.4361, 0.8305, 0.6731], ["N", 0.77, 0.3654, 0.8477], ["N", 0.6934, 0.5976, 0.8508], ["Be", 0.1607, 0.5216, 0.6714], ["N", 0.1453, 0.1367, 0.8171], ["O", 0.8217, 0.1621, 0.9631], ["O", 0.3196, 0.1462, 0.9626], ["N", 0.1744, 0.3687, 0.6586]]}, "structure_after_r2scan": {"lattice_angstrom": [[9.228, 5.328, 0.0], [-9.228, 5.328, 0.0], [0.0, 0.0, 44.209]], "sites_fractional": [["Si", 0.0, 0.5032, 0.6184], ["Si", 0.1589, 0.8343, 0.6204], ["Si", 0.9982, 0.0023, 0.6174], ["Si", 0.1682, 0.3406, 0.6195], ["Si", 0.3327, 0.6695, 0.6192], ["Si", 0.326, 0.1635, 0.6218], ["Si", 0.502, 0.5029, 0.6192], ["Si", 0.669, 0.8375, 0.6191], ["Si", 0.4941, 0.9974, 0.6191], ["Si", 0.67, 0.3337, 0.6211], ["Si", 0.8308, 0.671, 0.6215], ["Si", 0.838, 0.174, 0.6201], ["C", 0.1661, 0.6705, 0.6059], ["C", 0.3287, 0.9998, 0.606], ["C", 0.1658, 0.1707, 0.6055], ["C", 0.3362, 0.5044, 0.6053], ["C", 0.5004, 0.8341, 0.6056], ["C", 0.4991, 0.3317, 0.6079], ["C", 0.666, 0.6691, 0.6055], ["C", 0.8328, 0.0051, 0.6053], ["C", 0.6656, 0.1656, 0.6065], ["C", 0.8324, 0.5035, 0.6063], ["C", 0.9961, 0.8339, 0.6046], ["C", 0.0008, 0.3377, 0.6045], ["Si", 0.1664, 0.6676, 0.563], ["Si", 0.3319, 0.9999, 0.5633], ["Si", 0.1668, 0.1675, 0.563], ["Si", 0.3339, 0.5008, 0.5628], ["Si", 0.5002, 0.8329, 0.5628], ["Si", 0.4996, 0.3322, 0.5639], ["Si", 0.6668, 0.667, 0.5629], ["Si", 0.8331, 0.0013, 0.5627], ["Si", 0.6666, 0.1664, 0.5634], ["Si", 0.833, 0.5009, 0.5633], ["Si", 0.9991, 0.8327, 0.5627], ["Si", 0.0, 0.3337, 0.5626], ["C", 0.1667, 0.5, 0.5488], ["C", 0.3333, 0.8333, 0.5488], ["C", 0.1667, 1.0, 0.5488], ["C", 0.3333, 0.3333, 0.5488], ["C", 0.5, 0.6667, 0.5488], ["C", 0.5, 0.1667, 0.5488], ["C", 0.6667, 0.5, 0.5488], ["C", 0.8333, 0.8333, 0.5488], ["C", 0.6667, 1.0, 0.5488], ["C", 0.8333, 0.3333, 0.5488], ["C", 0.0, 0.6667, 0.5488], ["C", 0.0, 0.1667, 0.5488], ["Si", 0.1667, 0.5, 0.506], ["Si", 0.3333, 0.8333, 0.506], ["Si", 0.1667, 1.0, 0.506], ["Si", 0.3333, 0.3333, 0.506], ["Si", 0.5, 0.6667, 0.506], ["Si", 0.5, 0.1667, 0.506], ["Si", 0.6667, 0.5, 0.506], ["Si", 0.8333, 0.8333, 0.506], ["Si", 0.6667, 1.0, 0.506], ["Si", 0.8333, 0.3333, 0.506], ["Si", 0.0, 0.6667, 0.506], ["Si", 0.0, 0.1667, 0.506], ["C", 0.1667, 0.6667, 0.4917], ["C", 0.3333, 0.0, 0.4917], ["C", 0.1667, 0.1667, 0.4917], ["C", 0.3333, 0.5, 0.4917], ["C", 0.5, 0.8333, 0.4917], ["C", 0.5, 0.3333, 0.4917], ["C", 0.6667, 0.6667, 0.4917], ["C", 0.8333, 0.0, 0.4917], ["C", 0.6667, 0.1667, 0.4917], ["C", 0.8333, 0.5, 0.4917], ["C", 0.0, 0.8333, 0.4917], ["C", 0.0, 0.3333, 0.4917], ["Si", 0.1667, 0.6667, 0.449], ["Si", 0.3333, 0.0, 0.449], ["Si", 0.1667, 0.1667, 0.449], ["Si", 0.3333, 0.5, 0.449], ["Si", 0.5, 0.8333, 0.449], ["Si", 0.5, 0.3333, 0.449], ["Si", 0.6667, 0.6667, 0.449], ["Si", 0.8333, 0.0, 0.449], ["Si", 0.6667, 0.1667, 0.449], ["Si", 0.8333, 0.5, 0.449], ["Si", 0.0, 0.8333, 0.449], ["Si", 0.0, 0.3333, 0.449], ["C", 1.0, 0.5, 0.4349], ["C", 0.1667, 0.8333, 0.4349], ["C", 0.0, 0.0, 0.4349], ["C", 0.1667, 0.3333, 0.4349], ["C", 0.3333, 0.6667, 0.4349], ["C", 0.3333, 0.1667, 0.4349], ["C", 0.5, 0.5, 0.4349], ["C", 0.6667, 0.8333, 0.4349], ["C", 0.5, 1.0, 0.4349], ["C", 0.6667, 0.3333, 0.4349], ["C", 0.8333, 0.6667, 0.4349], ["C", 0.8333, 0.1667, 0.4349], ["Si", 1.0, 0.5, 0.3921], ["Si", 0.1667, 0.8333, 0.3921], ["Si", 0.0, 0.0, 0.3921], ["Si", 0.1667, 0.3333, 0.3921], ["Si", 0.3333, 0.6667, 0.3921], ["Si", 0.3333, 0.1667, 0.3921], ["Si", 0.5, 0.5, 0.3921], ["Si", 0.6667, 0.8333, 0.3921], ["Si", 0.5, 1.0, 0.3921], ["Si", 0.6667, 0.3333, 0.3921], ["Si", 0.8333, 0.6667, 0.3921], ["Si", 0.8333, 0.1667, 0.3921], ["C", 0.1667, 0.6667, 0.3778], ["C", 0.3333, 0.0, 0.3778], ["C", 0.1667, 0.1667, 0.3778], ["C", 0.3333, 0.5, 0.3778], ["C", 0.5, 0.8333, 0.3778], ["C", 0.5, 0.3333, 0.3778], ["C", 0.6667, 0.6667, 0.3778], ["C", 0.8333, 0.0, 0.3778], ["C", 0.6667, 0.1667, 0.3778], ["C", 0.8333, 0.5, 0.3778], ["C", 0.0, 0.8333, 0.3778], ["C", 0.0, 0.3333, 0.3778], ["H", 0.1667, 0.6667, 0.3536], ["H", 0.3333, 0.0, 0.3536], ["H", 0.1667, 0.1667, 0.3536], ["H", 0.3333, 0.5, 0.3536], ["H", 0.5, 0.8333, 0.3536], ["H", 0.5, 0.3333, 0.3536], ["H", 0.6667, 0.6667, 0.3536], ["H", 0.8333, 0.0, 0.3536], ["H", 0.6667, 0.1667, 0.3536], ["H", 0.8333, 0.5, 0.3536], ["H", 0.0, 0.8333, 0.3536], ["H", 0.0, 0.3333, 0.3536], ["Si", 0.0002, 0.5002, 0.0002], ["Si", 0.1625, 0.8293, 0.9962], ["Si", 0.0033, 0.0053, 0.9989], ["Si", 0.1756, 0.3334, 0.9997], ["Si", 0.3318, 0.6627, 0.0011], ["Si", 0.3335, 0.1597, 0.0009], ["Si", 0.5001, 0.497, 0.0001], ["Si", 0.6674, 0.8279, 0.0008], ["Si", 0.4979, 0.9928, 0.0011], ["Si", 0.671, 0.3328, 0.0016], ["Si", 0.8295, 0.6626, 0.0009], ["Si", 0.8336, 0.1642, 0.0003], ["C", 0.1651, 0.6661, 0.014], ["C", 0.3317, 0.9942, 0.014], ["C", 0.1695, 0.1653, 0.0145], ["C", 0.3343, 0.4974, 0.0154], ["C", 0.5022, 0.8306, 0.015], ["C", 0.5008, 0.3289, 0.0136], ["C", 0.6664, 0.6634, 0.0154], ["C", 0.8344, 0.9987, 0.0135], ["C", 0.6665, 0.1634, 0.0141], ["C", 0.8342, 0.4993, 0.0153], ["C", 0.998, 0.8336, 0.0122], ["C", 0.0034, 0.3318, 0.0125], ["Si", 0.1662, 0.6671, 0.0565], ["Si", 0.3324, 0.9982, 0.0567], ["Si", 0.1671, 0.1664, 0.0571], ["Si", 0.3333, 0.4994, 0.0573], ["Si", 0.5004, 0.8327, 0.0572], ["Si", 0.4999, 0.3325, 0.0569], ["Si", 0.6663, 0.6661, 0.0574], ["Si", 0.8336, 0.9995, 0.0568], ["Si", 0.6663, 0.1658, 0.0571], ["Si", 0.8336, 0.5003, 0.0575], ["Si", 0.9997, 0.8336, 0.0561], ["Si", 0.0014, 0.3335, 0.0564], ["C", 0.1667, 0.5, 0.0711], ["C", 0.3333, 0.8333, 0.0711], ["C", 0.1667, 1.0, 0.0711], ["C", 0.3333, 0.3333, 0.0711], ["C", 0.5, 0.6667, 0.0711], ["C", 0.5, 0.1667, 0.0711], ["C", 0.6667, 0.5, 0.0711], ["C", 0.8333, 0.8333, 0.0711], ["C", 0.6667, 1.0, 0.0711], ["C", 0.8333, 0.3333, 0.0711], ["C", 0.0, 0.6667, 0.0711], ["C", 0.0, 0.1667, 0.0711], ["Si", 0.1667, 0.5, 0.1139], ["Si", 0.3333, 0.8333, 0.1139], ["Si", 0.1667, 1.0, 0.1139], ["Si", 0.3333, 0.3333, 0.1139], ["Si", 0.5, 0.6667, 0.1139], ["Si", 0.5, 0.1667, 0.1139], ["Si", 0.6667, 0.5, 0.1139], ["Si", 0.8333, 0.8333, 0.1139], ["Si", 0.6667, 1.0, 0.1139], ["Si", 0.8333, 0.3333, 0.1139], ["Si", 0.0, 0.6667, 0.1139], ["Si", 0.0, 0.1667, 0.1139], ["C", 0.1667, 0.6667, 0.1282], ["C", 0.3333, 0.0, 0.1282], ["C", 0.1667, 0.1667, 0.1282], ["C", 0.3333, 0.5, 0.1282], ["C", 0.5, 0.8333, 0.1282], ["C", 0.5, 0.3333, 0.1282], ["C", 0.6667, 0.6667, 0.1282], ["C", 0.8333, 0.0, 0.1282], ["C", 0.6667, 0.1667, 0.1282], ["C", 0.8333, 0.5, 0.1282], ["C", 0.0, 0.8333, 0.1282], ["C", 0.0, 0.3333, 0.1282], ["Si", 0.1667, 0.6667, 0.1709], ["Si", 0.3333, 0.0, 0.1709], ["Si", 0.1667, 0.1667, 0.1709], ["Si", 0.3333, 0.5, 0.1709], ["Si", 0.5, 0.8333, 0.1709], ["Si", 0.5, 0.3333, 0.1709], ["Si", 0.6667, 0.6667, 0.1709], ["Si", 0.8333, 0.0, 0.1709], ["Si", 0.6667, 0.1667, 0.1709], ["Si", 0.8333, 0.5, 0.1709], ["Si", 0.0, 0.8333, 0.1709], ["Si", 0.0, 0.3333, 0.1709], ["C", 1.0, 0.5, 0.185], ["C", 0.1667, 0.8333, 0.185], ["C", 0.0, 0.0, 0.185], ["C", 0.1667, 0.3333, 0.185], ["C", 0.3333, 0.6667, 0.185], ["C", 0.3333, 0.1667, 0.185], ["C", 0.5, 0.5, 0.185], ["C", 0.6667, 0.8333, 0.185], ["C", 0.5, 1.0, 0.185], ["C", 0.6667, 0.3333, 0.185], ["C", 0.8333, 0.6667, 0.185], ["C", 0.8333, 0.1667, 0.185], ["Si", 1.0, 0.5, 0.2278], ["Si", 0.1667, 0.8333, 0.2278], ["Si", 0.0, 0.0, 0.2278], ["Si", 0.1667, 0.3333, 0.2278], ["Si", 0.3333, 0.6667, 0.2278], ["Si", 0.3333, 0.1667, 0.2278], ["Si", 0.5, 0.5, 0.2278], ["Si", 0.6667, 0.8333, 0.2278], ["Si", 0.5, 1.0, 0.2278], ["Si", 0.6667, 0.3333, 0.2278], ["Si", 0.8333, 0.6667, 0.2278], ["Si", 0.8333, 0.1667, 0.2278], ["C", 0.1667, 0.6667, 0.2421], ["C", 0.3333, 0.0, 0.2421], ["C", 0.1667, 0.1667, 0.2421], ["C", 0.3333, 0.5, 0.2421], ["C", 0.5, 0.8333, 0.2421], ["C", 0.5, 0.3333, 0.2421], ["C", 0.6667, 0.6667, 0.2421], ["C", 0.8333, 0.0, 0.2421], ["C", 0.6667, 0.1667, 0.2421], ["C", 0.8333, 0.5, 0.2421], ["C", 0.0, 0.8333, 0.2421], ["C", 0.0, 0.3333, 0.2421], ["H", 0.1667, 0.6667, 0.2663], ["H", 0.3333, 0.0, 0.2663], ["H", 0.1667, 0.1667, 0.2663], ["H", 0.3333, 0.5, 0.2663], ["H", 0.5, 0.8333, 0.2663], ["H", 0.5, 0.3333, 0.2663], ["H", 0.6667, 0.6667, 0.2663], ["H", 0.8333, 0.0, 0.2663], ["H", 0.6667, 0.1667, 0.2663], ["H", 0.8333, 0.5, 0.2663], ["H", 0.0, 0.8333, 0.2663], ["H", 0.0, 0.3333, 0.2663], ["Be", 0.5066, 0.4333, 0.8463], ["Be", 0.3767, 0.9934, 0.7483], ["O", 0.6754, 0.0016, 0.8682], ["Be", 0.021, 0.2359, 0.6738], ["Be", 0.4881, 0.539, 0.7304], ["O", 0.0204, 0.046, 0.9611], ["O", 0.4813, 0.8713, 0.8155], ["O", 0.2098, 0.9077, 0.7477], ["La", 0.2649, 0.1903, 0.7284], ["Be", 0.339, 0.8033, 0.834], ["N", 0.3385, 0.6577, 0.9633], ["La", 0.9826, 0.6077, 0.8535], ["O", 0.6953, 0.335, 0.9638], ["N", 0.4061, 0.3925, 0.8179], ["O", 0.8059, 0.8298, 0.8717], ["Be", 0.8642, 0.9347, 0.7758], ["Be", 0.6698, 0.8551, 0.9274], ["O", 0.476, 0.9728, 0.6556], ["Be", 0.6433, 0.6475, 0.9506], ["Be", 0.2678, 0.9141, 0.8841], ["Be", 0.8557, 0.3644, 0.6707], ["La", 0.8535, 0.2529, 0.885], ["O", 0.504, 0.5038, 0.6571], ["O", 0.4127, 0.1447, 0.8047], ["La", 0.5139, 0.3288, 0.9248], ["O", 0.8062, 0.6392, 0.963], ["O", 0.6936, 0.847, 0.6562], ["N", 0.4923, 0.311, 0.8717], ["La", 0.5986, 0.3188, 0.775], ["Be", 0.8148, 0.9802, 0.8779], ["Be", 0.9639, 0.0275, 0.7193], ["La", 0.5268, 0.1066, 0.8453], ["O", 0.0817, 0.4795, 0.873], ["Be", 0.1038, 0.1597, 0.7822], ["Be", 0.6694, 0.4171, 0.8591], ["La", 0.5637, 0.6936, 0.8082], ["N", 0.9753, 0.1214, 0.8648], ["Be", 0.2905, 0.983, 0.9454], ["Be", 0.1151, 0.8573, 0.7189], ["O", 0.7611, 0.7748, 0.7645], ["Be", 0.7077, 0.2005, 0.95], ["O", 0.3248, 0.6737, 0.657], ["O", 0.8653, 0.5374, 0.9142], ["O", 0.8232, 0.9824, 0.9176], ["Be", 0.8468, 0.5101, 0.9485], ["O", 0.9927, 0.9929, 0.6547], ["La", 0.17, 0.3672, 0.8343], ["N", 0.5346, 0.8722, 0.7027], ["Be", 0.3137, 0.1751, 0.88], ["N", 0.1509, 0.5256, 0.7072], ["O", 0.6352, 0.6187, 0.7113], ["Be", 0.4693, 0.8039, 0.735], ["N", 0.5026, 0.5021, 0.9618], ["O", 0.2489, 0.0279, 0.8615], ["O", 0.6421, 0.1643, 0.9187], ["O", 0.2114, 0.3324, 0.9626], ["Be", 0.8026, 0.1133, 0.806], ["O", 0.0047, 0.5001, 0.6562], ["O", 0.6721, 0.8087, 0.9636], ["Be", 0.6676, 0.8657, 0.6906], ["O", 0.4613, 0.9138, 0.7576], ["Be", 0.5095, 0.0015, 0.9211], ["N", 0.3861, 0.6286, 0.7427], ["Be", 0.0719, 0.1666, 0.8944], ["Be", 0.4683, 0.6601, 0.9033], ["Be", 0.8478, 0.8559, 0.6692], ["O", 0.3644, 0.008, 0.914], ["O", 0.0124, 0.182, 0.7056], ["O", 0.6982, 0.3313, 0.6576], ["Be", 0.2055, 0.3434, 0.9221], ["O", 0.511, 0.6959, 0.8682], ["Be", 0.9998, 0.5373, 0.708], ["N", 0.1294, 0.5712, 0.7671], ["O", 0.8449, 0.461, 0.7904], ["N", 0.47, 0.1585, 0.7343], ["O", 0.1856, 0.7332, 0.8198], ["O", 0.2946, 0.1403, 0.6584], ["La", 0.9999, 0.701, 0.7711], ["O", 0.8651, 0.2044, 0.6577], ["Be", 0.8309, 0.7526, 0.8458], ["O", 0.6397, 0.6776, 0.9151], ["O", 0.9304, 0.2716, 0.8103], ["Be", 0.9768, 0.7159, 0.6778], ["Be", 0.3168, 0.2073, 0.8153], ["Be", 0.454, 0.8139, 0.9505], ["Be", 0.7478, 0.7536, 0.7292], ["Be", 0.2143, 0.6463, 0.7968], ["O", 0.1026, 0.9812, 0.7032], ["N", 0.8237, 0.6854, 0.6608], ["O", 0.8163, 0.8867, 0.7054], ["O", 0.1294, 0.8364, 0.6575], ["La", 0.6037, 0.1328, 0.6975], ["N", 0.2292, 0.2013, 0.9097], ["Be", 0.2926, 0.5186, 0.7149], ["Be", 0.1254, 0.978, 0.836], ["O", 0.6698, 0.1202, 0.7937], ["N", 0.1576, 0.8355, 0.9577], ["N", 0.2049, 0.3364, 0.7715], ["N", 0.5097, 0.8386, 0.9165], ["O", 0.9816, 0.822, 0.8311], ["Be", 0.3656, 0.5247, 0.9515], ["Be", 0.1911, 0.1668, 0.948], ["La", 0.1556, 0.6216, 0.9234], ["O", 0.8272, 0.9799, 0.8086], ["O", 0.3582, 0.4251, 0.7058], ["O", 0.9808, 0.5037, 0.9635], ["Be", 0.8377, 0.3497, 0.8142], ["Be", 0.6569, 0.5929, 0.6775], ["Be", 0.2185, 0.6237, 0.7368], ["O", 0.1103, 0.7823, 0.8926], ["O", 0.3711, 0.8596, 0.8669], ["Be", 0.3696, 0.3975, 0.783], ["O", 0.8574, 0.3708, 0.7067], ["N", 0.9929, 0.0564, 0.7566], ["O", 0.3154, 0.5881, 0.8055], ["Be", 0.9702, 0.058, 0.831], ["O", 0.3265, 0.509, 0.9157], ["O", 0.4943, 0.9767, 0.9636], ["Be", 0.2657, 0.5214, 0.7706], ["Be", 0.6547, 0.6842, 0.8767], ["Be", 0.9182, 0.1105, 0.9404], ["O", 0.0302, 0.2528, 0.9199], ["Be", 0.5344, 0.9691, 0.7876], ["Be", 0.3429, 0.4158, 0.6715], ["Be", 0.1418, 0.998, 0.6687], ["O", 0.493, 0.4535, 0.7596], ["La", 0.9824, 0.3072, 0.7479], ["La", 0.9473, 0.8135, 0.9214], ["N", 0.9988, 0.6884, 0.7134], ["Be", 0.5239, 0.8569, 0.8777], ["Be", 0.4356, 0.8268, 0.673], ["N", 0.761, 0.3468, 0.8468], ["N", 0.6861, 0.5801, 0.85], ["Be", 0.1651, 0.5171, 0.6706], ["N", 0.1363, 0.1176, 0.8164], ["O", 0.8208, 0.1582, 0.9626], ["O", 0.3195, 0.1412, 0.9627], ["N", 0.1772, 0.3639, 0.6581]]}, "definitions": "The barrier for holes is the channel's valence edge less the insulator's, and that for electrons is the insulator's conduction edge less the channel's. By our own rule, the glass's valence edge passes over one filled level for every 20 anions, which in oxides usually puts it 0.2 to 0.7 eV under the highest, and with nitrogen can put it further. Its conduction edge passes over up to as many empty levels that are spread over fewer than ten atoms.", "run_times": ["r²SCAN and HSE06 on the channel's crystal (8 atoms): 8 s on 16 vCPUs (Intel Xeon).", "melt, quench and vibrations of the glass with PET-MAD, 6 runs (137 atoms): 2,754 to 4,425 s each on 4 vCPUs (AMD EPYC).", "r²SCAN relaxation of the glass in the DFT code, 6 runs (137 atoms): 261 to 776 s each on 16 vCPUs (Intel Xeon).", "levels of the glass in the DFT code, once with HSE06 and twice with dielectric-dependent PBE0, 6 runs (137 atoms): 295 to 473 s each on 16 vCPUs (Intel Xeon).", "melt and quench of the insulator on the channel with PET-MAD, 10 runs (306 atoms): 993 to 2,965 s each on 16 vCPUs (AMD EPYC, Intel Xeon).", "r²SCAN relaxation of the stack in the DFT code, 10 runs (402 atoms): 225 to 844 s each on 16 vCPUs (Intel Xeon)."]}